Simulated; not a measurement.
{"series": "Two layers of MoSi₂N₄, parallel", "what_changes": "the biaxial strain", "about": "These values are gathered from the members' own records, and the series may have further members that aren't given here. A pair of members is compared in the methods that have both. The methods disagree on it if two put it in opposite orders, each by more than any stated margin, and it's otherwise too close to tell if one is within that margin. Signs are counted likewise. A percentage is null where the mean size is within the margin. Agreement between methods doesn't show that they're right.", "quantities": [{"quantity": "the size of the change in the potential's step between the two hollow stackings, in mV", "methods_and_checks": ["Plane-wave PAW DFT in VASP, for free-standing layers with static nuclei, each in its method's own structure. Any values in HSE06 or the RPA are instead single points on the r²SCAN+rVV10 structures. Each layer's type of structure is assumed, and it may never have been made in that form. r²SCAN+rVV10's steps are 10% off measured ones in bilayers and 20% in thicker stacks, for BN and dichalcogenides. It puts MoS₂'s above those of WS₂, MoSe₂ and WSe₂, where the one study of all four puts it lowest. Barriers, binding energies and gaps weren't checked against measurements, and the one wall's width that was is 51% too large. "], "members": [{"member": "−4% strain", "r²SCAN+rVV10": 163.0, "LDA": 159.9, "HSE06-D3(BJ)": 157.0}, {"member": "−2% strain", "r²SCAN+rVV10": 206.0, "LDA": 208.7, "HSE06-D3(BJ)": 198.6}, {"member": "0% strain", "r²SCAN+rVV10": 258.7, "LDA": 271.2, "HSE06-D3(BJ)": 251.1}, {"member": "+2% strain", "r²SCAN+rVV10": 322.6, "LDA": 351.6, "HSE06-D3(BJ)": 313.8}, {"member": "+4% strain", "r²SCAN+rVV10": 400.0, "LDA": 452.3, "HSE06-D3(BJ)": 389.8}], "agreement": {"margin": 1.0, "all methods": {"on_each_member's_sign": {"agree": 5, "disagree": 0}, "on_each_pair's_order": {"agree": 10, "disagree": 0}}, "LDA against r²SCAN+rVV10": {"on_each_member's_sign": {"agree": 5, "disagree": 0}, "on_each_pair's_order": {"agree": 10, "disagree": 0}, "mean_difference": 18.7, "mean_absolute_difference_as_percent_of_the_mean_size": 7.4, "mean_absolute_difference_in_changes_between_members_as_percent_of_their_mean_size": 23.2}, "HSE06-D3(BJ) against r²SCAN+rVV10": {"on_each_member's_sign": {"agree": 5, "disagree": 0}, "on_each_pair's_order": {"agree": 10, "disagree": 0}, "mean_difference": -8.0, "mean_absolute_difference_as_percent_of_the_mean_size": 3.0, "mean_absolute_difference_in_changes_between_members_as_percent_of_their_mean_size": 1.7}}}, {"quantity": "the barrier to sliding out of the lower hollow, in meV per cell"}, {"quantity": "the binding energy, in meV/Å²"}, {"quantity": "the spacing in the lower hollow, in Å", "methods_and_checks": ["Plane-wave PAW DFT in VASP, for free-standing layers with static nuclei, each in its method's own structure. Any values in HSE06 or the RPA are instead single points on the r²SCAN+rVV10 structures. Each layer's type of structure is assumed, and it may never have been made in that form. r²SCAN+rVV10's steps are 10% off measured ones in bilayers and 20% in thicker stacks, for BN and dichalcogenides. It puts MoS₂'s above those of WS₂, MoSe₂ and WSe₂, where the one study of all four puts it lowest. Barriers, binding energies and gaps weren't checked against measurements, and the one wall's width that was is 51% too large. "], "members": [{"member": "−4% strain", "r²SCAN+rVV10": 2.994, "LDA": 3.014}, {"member": "−2% strain", "r²SCAN+rVV10": 2.999, "LDA": 3.012}, {"member": "0% strain", "r²SCAN+rVV10": 2.996, "LDA": 2.999}, {"member": "+2% strain", "r²SCAN+rVV10": 2.987, "LDA": 2.976}, {"member": "+4% strain", "r²SCAN+rVV10": 2.973, "LDA": 2.945}], "agreement": {"margin": 0.005, "all methods": {"on_each_member's_sign": {"agree": 5, "disagree": 0}, "on_each_pair's_order": {"agree": 6, "disagree": 1, "too_close_to_tell": 3}}, "LDA against r²SCAN+rVV10": {"on_each_member's_sign": {"agree": 5, "disagree": 0}, "on_each_pair's_order": {"agree": 7, "disagree": 0, "too_close_to_tell": 3}, "mean_difference": -0.0006, "mean_absolute_difference_as_percent_of_the_mean_size": 0.5, "mean_absolute_difference_in_changes_between_members_as_percent_of_their_mean_size": 196.7}}}, {"quantity": "the gap in the hollow that is lower in r²SCAN+rVV10, in eV", "methods_and_checks": ["Plane-wave PAW DFT in VASP, for free-standing layers with static nuclei, each in its method's own structure. Any values in HSE06 or the RPA are instead single points on the r²SCAN+rVV10 structures. Each layer's type of structure is assumed, and it may never have been made in that form. r²SCAN+rVV10's steps are 10% off measured ones in bilayers and 20% in thicker stacks, for BN and dichalcogenides. It puts MoS₂'s above those of WS₂, MoSe₂ and WSe₂, where the one study of all four puts it lowest. Barriers, binding energies and gaps weren't checked against measurements, and the one wall's width that was is 51% too large. "], "members": [{"member": "−4% strain", "r²SCAN+rVV10": 2.846, "LDA": 2.626, "HSE06": 3.293}, {"member": "−2% strain", "r²SCAN+rVV10": 2.312, "LDA": 2.152, "HSE06": 2.828}, {"member": "0% strain", "r²SCAN+rVV10": 1.767, "LDA": 1.596, "HSE06": 2.246}, {"member": "+2% strain", "r²SCAN+rVV10": 1.293, "LDA": 1.111, "HSE06": 1.738}, {"member": "+4% strain", "r²SCAN+rVV10": 0.887, "LDA": 0.694, "HSE06": 1.3}], "agreement": {"margin": 0.02, "all methods": {"on_each_member's_sign": {"agree": 5, "disagree": 0}, "on_each_pair's_order": {"agree": 10, "disagree": 0}}, "LDA against r²SCAN+rVV10": {"on_each_member's_sign": {"agree": 5, "disagree": 0}, "on_each_pair's_order": {"agree": 10, "disagree": 0}, "mean_difference": -0.185, "mean_absolute_difference_as_percent_of_the_mean_size": 10.2, "mean_absolute_difference_in_changes_between_members_as_percent_of_their_mean_size": 2.9}, "HSE06 against r²SCAN+rVV10": {"on_each_member's_sign": {"agree": 5, "disagree": 0}, "on_each_pair's_order": {"agree": 10, "disagree": 0}, "mean_difference": 0.46, "mean_absolute_difference_as_percent_of_the_mean_size": 25.3, "mean_absolute_difference_in_changes_between_members_as_percent_of_their_mean_size": 4.9}}}, {"quantity": "a lone shear wall's width in the continuum model, in nm", "methods_and_checks": ["Plane-wave PAW DFT in VASP, for free-standing layers with static nuclei, each in its method's own structure. Any values in HSE06 or the RPA are instead single points on the r²SCAN+rVV10 structures. Each layer's type of structure is assumed, and it may never have been made in that form. r²SCAN+rVV10's steps are 10% off measured ones in bilayers and 20% in thicker stacks, for BN and dichalcogenides. It puts MoS₂'s above those of WS₂, MoSe₂ and WSe₂, where the one study of all four puts it lowest. Barriers, binding energies and gaps weren't checked against measurements, and the one wall's width that was is 51% too large. "], "members": [{"member": "−4% strain", "r²SCAN+rVV10": 8.3, "LDA": 9.55}, {"member": "−2% strain", "r²SCAN+rVV10": 7.74, "LDA": 8.71}, {"member": "0% strain", "r²SCAN+rVV10": 7.2, "LDA": 7.88}, {"member": "+2% strain", "r²SCAN+rVV10": 6.67, "LDA": 7.1}, {"member": "+4% strain", "r²SCAN+rVV10": 6.13, "LDA": 6.35}], "agreement": {"margin": 0.05, "all methods": {"on_each_member's_sign": {"agree": 5, "disagree": 0}, "on_each_pair's_order": {"agree": 10, "disagree": 0}}, "LDA against r²SCAN+rVV10": {"on_each_member's_sign": {"agree": 5, "disagree": 0}, "on_each_pair's_order": {"agree": 10, "disagree": 0}, "mean_difference": 0.71, "mean_absolute_difference_as_percent_of_the_mean_size": 9.9, "mean_absolute_difference_in_changes_between_members_as_percent_of_their_mean_size": 48.1}}}]}